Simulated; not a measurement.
{"formula": "Ir4InSb12", "space_group": "Im-3", "property": "electric field gradients and quadrupole couplings", "method": {"name": "r²SCAN", "program": "dft", "known_error": "These runs use's own PAW data, which differ from the ground state's."}, "notes": ["The gradients are for atoms at rest. Vzz is the tensor's principal value of largest size. A coupling is the size of eQVzz/h, for the isotope's tabulated quadrupole moment Q (Stone, IAEA, INDC(NDS)-0833, 2021).", "Spin–orbit coupling is left out, which can move the gradients at and beside Ir, In and Sb. In our tests it moved some heavy elements' by next to nothing, and Bi's in Bi₂Se₃ by over half."], "caution": "Some of these results are doubtful; see the notes after them.", "values": {"sites": {"Ir": {"Vzz_1e21_V_per_m2": -2.08, "asymmetry": 0.0, "Vzz_axis": "along ⟨111⟩", "isotope": "191Ir", "quadrupole_coupling_size_MHz": 41.0, "highest_NQR_line_MHz": 20.5}, "In": {"Vzz_1e21_V_per_m2": 0.0}, "Sb": {"Vzz_1e21_V_per_m2": -17.0, "asymmetry": 0.72, "isotope": "121Sb", "quadrupole_coupling_size_MHz": 224, "highest_NQR_line_MHz": 62.0}}}, "structure": {"cell": {"a": 9.38}, "sites": [["Ir", "8c", 0.25, 0.25, 0.25], ["In", "2a", 0, 0, 0], ["Sb", "24g", 0, 0.1534, 0.3388]], "relaxed_in": "r²SCAN", "starting_structure": "a calculated one from the Alexandria database"}, "ground_state": {"method": "r²SCAN", "program": "dft", "energy_above_hull_meV_per_atom": 55, "magnetic_order": "none"}, "notes_on_the_results": {"notes": ["At Ir, a coarser mesh of k-points changes the gradient by 5%.", "Among the atoms of Ir, Vzz lies along 4 different directions.", "By Löwdin's projections in the DFT code, Ir's d orbitals hold 8.17 electrons, and dxy + dx²−y² − (dxz + dyz)/2 − dz² is −0.06, with z along the axis of Vzz. These counts move charge from anions to cations, so they compare only between sites with like neighbours, and to about 0.03 electron. A positive imbalance makes Vzz more positive, but uneven p orbitals, which aren't counted, often outweigh it.", "The gradient at Ir is less sure than the known error says.", "At Sb, a coarser mesh of k-points may change the gradient by up to a quarter, or by 0.04 × 10²¹ V/m² where it is small."]}, "run_times": {"this_property": ["r²SCAN single point with electric field gradients (17 atoms, 8×8×8 k-mesh): 53 s on 4 vCPUs (Intel Xeon).", "r²SCAN single point with electric field gradients on a coarser k-mesh as a check (17 atoms, 6×6×6 k-mesh): 26 s on 4 vCPUs (Intel Xeon).", "r²SCAN single point (17 atoms, 6×6×6 k-mesh): 32 s on 4 vCPUs (Intel Xeon).", "Together these used 7.4 vCPU-minutes."]}}